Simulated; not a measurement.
{"formula": "MgPd5Ga2", "space_group": "I4/mmm", "property": "Bader charges", "method": {"name": "r²SCAN, with Bader's analysis of the density", "program": "our DFT code", "known_error": "In our tests on over 100 crystals, our DFT code's and VASP's mean charges of an element differed by 0.01 e in the median, and by about 0.3 e at most, in perchlorates, where our DFT code's match a calculation with all the electrons."}, "notes": ["Sites are numbered by element in the order of the structure's list, and are given only where an element's atoms differ by 0.05 e or more.", "A Bader charge is not an oxidation state: in a salt it's usually smaller, and in an alloy it also counts how the atoms share the space.", "Our own script averages the atoms' charges, and gives any maximum of the density on a bond between two like atoms of a non-metal or metalloid to those atoms.", "Electrons between the atoms, as in an electride, count as an atom's unless the density has a maximum there."], "values": {"mean_charges_e": {"Mg": 1.6, "Pd": -0.5, "Ga": 0.45}, "charges_of_unlike_sites_e": {"Pd1": -0.21, "Pd2": -0.58}, "mean_basin_volumes_Å3": {"Mg": 5.2, "Pd": 17.3, "Ga": 13.3}}, "structure": {"cell": {"a": 5.713, "c": 7.252}, "sites": [["Mg", "2a", 0, 0, 0], ["Pd", "2b", 0, 0, 0.5], ["Pd", "8f", 0.25, 0.25, 0.25], ["Ga", "4c", 0, 0.5, 0]], "relaxed_in": "r²SCAN", "starting_structure": "a calculated one from the Alexandria database"}, "ground_state": {"method": "r²SCAN", "program": "our DFT code", "energy_above_hull_meV_per_atom": 77, "magnetic_order": "none"}, "run_times": {"this_property": ["Our DFT code, r²SCAN single point with Bader charges (8 atoms, 9×9×9 k-mesh): 16 s on 4 vCPUs (AMD EPYC)."]}}